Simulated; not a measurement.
{"formula": "BaAg3F6", "space_group": "Cmmm", "property": "relaxed structure and formation energy", "method": {"name": "r²SCAN", "program": "dft", "known_error": "On oxides and halides in our tests, it missed measured formation enthalpies by 0.07 eV per atom and volumes by 1% on average. Its competing phases and elements may have used any of our builds. Put on one zero, their energies agreed within 0.13 meV per atom in nine of ten, but about one magnetic run in fifty ended in another state."}, "notes": ["A learned potential took the relaxation's first steps, and DFT finished it. No distortion of lower symmetry was looked for, except any that an order of spins or orbitals brings, so the crystal may be unstable against one.", "The hull is built from a list of measured and predicted phases of these elements, in the same method. Most of those were relaxed by a learned potential and then loosely by DFT, which in a few left the potential's cell as it was.", "In our tests the cohesive energies of 22 transition metals missed by 0.4 eV per atom on average, and a compound carries its elements' errors in proportion.", "A label such as Ag1 counts that element's sites, in the structure's order.", "The formation energy is relative to fcc Ag, bcc Ba and F₂ molecules.", "Our list of phases has no other structure of this formula, so none was compared.", "Its gap is called direct or indirect in the zone of the magnetic cell, which is twice as large as the crystal's primitive cell and folds its bands.", "r²SCAN can choose the wrong magnetic order, or give one to a crystal that really has none."], "caution": "Some of these results are doubtful; see the notes after them.", "values": {"formation_energy_eV_per_atom": -2.066, "energy_above_hull_meV_per_atom": 57, "cohesive_energy_eV_per_atom": 3.66, "band_gap_eV": 0.39, "gap_is_direct": false, "least_direct_gap_eV": 0.4, "density_g_per_cm3": 5.27, "volume_Å3_per_atom": 18.12, "magnetic_order": "antiferromagnetic", "kind_of_order_is_decided_in_this_method": true, "net_moment_μB_per_formula_unit": 0.0, "dimensions_of_bonding": 3, "is_polar": false, "nearest_neighbours_Å": {"Ag–F": 2.1, "Ba–F": 2.6}, "neighbours": {"Ag1": "4 F at 2.10 Å [AgF₄ square, angles 85 to 95°]", "Ag2": "6 F (2 at 2.31 and 4 at 2.53 Å)", "Ba": "8 F (4 at 2.60 and 4 at 2.73 Å) [BaF₈ cube]", "F1": "2 Ag at 2.31 Å (115° apart) and 2 Ba at 2.60 Å", "F2": "3 Ag (1 at 2.10 and 2 at 2.53 Å) and 1 Ba at 2.73 Å"}, "shortest_distances_of_other_pairs_Å": {"Ag–Ag": 3.88, "Ag–Ba": 3.88}, "lowest_mixture_of_other_formulas": [{"formula": "Ag3F4", "space_group": "I-42d", "share_of_atoms": 0.7, "formation_energy_eV_per_atom": -1.241, "structure_is_by_analogy": true}, {"formula": "BaF2", "space_group": "Fm-3m", "share_of_atoms": 0.3, "formation_energy_eV_per_atom": -4.183, "structure_is_from": "the Materials Project"}], "energy_above_that_mixture_meV_per_atom": 57}, "structure": {"cell": {"a": 7.766, "b": 11.432, "c": 4.081}, "sites": [["Ag", "2a", 0, 0, 0], ["Ag", "4f", 0.25, 0.25, 0.5], ["Ba", "2b", 0.5, 0, 0], ["F", "4j", 0, 0.3591, 0.5], ["F", "8p", 0.1991, 0.1242, 0]], "relaxed_in": "r²SCAN", "before_relaxation": {"source": "a calculated one from the Alexandria database", "space_group": "Cmmm", "cell": {"a": 7.924, "b": 11.631, "c": 4.137}, "sites": [["Ag", "2a", 0, 0, 0], ["Ag", "4f", 0.25, 0.25, 0.5], ["Ba", "2b", 0.5, 0, 0], ["F", "4j", 0, 0.3576, 0.5], ["F", "8p", 0.2022, 0.124, 0]]}}, "notes_on_the_results": {"notes": ["Through its 4 F, Ag1 shares edges with 2 Ba, and corners with 8 Ag (Ag–F–Ag 120°). Through its 6 F, Ag2 shares edges with 2 Ag and 4 Ba, and corners with 6 Ag (Ag–F–Ag 115 to 120°). Through its 8 F, Ba shares edges with 10 Ag and 2 Ba.", "The relaxed crystal is itself among the listed phases, one from Alexandria.", "Without a U, the gap in r²SCAN of a compound with moments on an open d shell can be several times too narrow."]}, "run_times": {"relaxation_and_ground_state": ["The learned potential PET-MAD, first guess at the structure, which DFT may not use (10 atoms): 12 s on 4 vCPUs (AMD EPYC).", "r²SCAN single point, 7 runs (10 atoms): from 10 s (144 k-points, light settings) to 30 s (256 k-points, spin-polarised) on 4 vCPUs (AMD EPYC), summing to 2.0 min.", "r²SCAN single point, 10 runs (spin-polarised): from 9 s (20 atoms, 72 k-points, light settings) to 29 s (20 atoms, 294 k-points) on 16 vCPUs (AMD EPYC), summing to 2.6 min.", "r²SCAN relaxation (10 atoms, 224 k-points, spin-polarised, 6 steps): 17 s on 16 vCPUs (AMD EPYC).", "r²SCAN single point with band energies, 2 runs (20 atoms, 294 k-points, spin-polarised): 45 s (bands at 22 k-points) and 49 s (bands at 92 k-points) on 16 vCPUs (AMD EPYC).", "Together these used 80 vCPU-minutes."]}}